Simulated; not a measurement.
{"formula": "CH4MoN2O4", "space_group": "P2/c", "property": "relaxed structure and formation energy", "method": {"name": "r²SCAN+rVV10", "program": "dft", "known_error": "On molecular and organic crystals with hydrogen in our tests, none with a Hubbard U, it put 14 formation energies 0.1 eV per atom below their measured enthalpies, and made volumes 5% too small, on average. Its competing phases and elements may have used any of our builds. Put on one zero, their energies agreed within 0.13 meV per atom in nine of ten, but about one magnetic run in fifty ended in another state."}, "notes": ["The hull is built from a list of measured and predicted phases of these elements, in the same method. Most of those were relaxed by a learned potential and then loosely by DFT, which in a few left the potential's cell as it was.", "In our tests the cohesive energies of 22 transition metals missed by 0.4 eV per atom on average, and a compound carries its elements' errors in proportion.", "The formation energy leaves out zero-point energy, which matters with so much hydrogen, and in our tests those of compounds rich in N–H bonds lay 0.06 to 0.19 eV per atom below their measured enthalpies.", "The groups are judged by their atoms' distances, and leave out bonds to metals.", "A label such as Mo1 counts that element's sites, in the structure's order.", "The formation energy is relative to bcc Mo, graphite, O₂ molecules, N₂ molecules and H₂ molecules.", "Our list of phases has no other structure of this formula, so none was compared.", "The gap in r²SCAN+rVV10 is typically 20 to 30% too narrow, by our tests."], "values": {"formation_energy_eV_per_atom": -1.092, "energy_above_hull_meV_per_atom": 21, "cohesive_energy_eV_per_atom": 4.76, "band_gap_eV": 3.22, "gap_is_direct": false, "least_direct_gap_eV": 3.34, "density_g_per_cm3": 2.86, "volume_Å3_per_atom": 9.87, "magnetic_order": "none", "covalent_groups_of_non_metals_per_formula_unit": {"CH4N2O": 1}, "dimensions_of_bonding": 1, "is_polar": false, "nearest_neighbours_Å": {"N–H": 1.01, "C–O": 1.28, "Mo–O": 1.71}, "neighbours": {"Mo1 and Mo2": "6 O (4 at 1.71 to 1.92 and 2 at 2.32 to 2.35 Å) [MoO₆ octahedron, uneven bonds, angles 70 to 105°]", "C1 and C2": "1 O at 1.28 Å and 2 N at 1.33 Å", "O1 and O4": "2 Mo at 1.90 to 1.92 Å (125 to 127° apart)", "O2 and O5": "1 C at 1.28 Å and 2 Mo at 2.32 to 2.35 Å", "O3, O6 and O7": "1 Mo at 1.71 to 1.72 Å", "N1, N2 and N3": "2 H at 1.01 Å (117 to 118° apart) and 1 C at 1.33 Å", "H1": "1 N at 1.01 Å, facing 1 O at 2.34 Å (N–H···O 116°)", "H2, H4, H5 and H6": "1 N at 1.01 Å, facing 1 O at 2.00 to 2.24 Å (N–H···O 132 to 150°)", "H3": "1 N at 1.01 Å, facing 1 O at 1.97 Å (N–H···O 155°)"}, "shortest_distances_of_other_pairs_Å": {"Mo–Mo": 3.41}, "lowest_mixture_of_other_formulas": [{"formula": "NH4HCO3", "space_group": "Pccn", "share_of_atoms": 0.417, "formation_energy_eV_per_atom": -0.965, "structure_is_from": "the Materials Project"}, {"formula": "MoO2", "space_group": "P2_1/c", "share_of_atoms": 0.25, "formation_energy_eV_per_atom": -2.156, "structure_is_from": "the Materials Project"}, {"formula": "NH4CH2O2N", "space_group": "Ibam", "share_of_atoms": 0.229, "formation_energy_eV_per_atom": -0.731, "structure_is_from": "the Materials Project"}, {"formula": "N2", "space_group": "P4_2/mnm", "share_of_atoms": 0.083, "formation_energy_eV_per_atom": -0.047, "structure_is_from": "the Materials Project"}, {"formula": "C", "share_of_atoms": 0.021}], "energy_above_that_mixture_meV_per_atom": 21}, "measured": ["Measured at 100 K: a = 7.571 Å, b = 7.356 Å, c = 12.990 Å and β = 91.61° (Inorganic Chemistry, 2008; COD 4305458). The relaxed volume is 1.8% smaller. In the measured cell, the relaxed fractional coordinates put every atom but H within 0.07 Å of its measured place, and every H within 0.32 Å. A measured place of H is often rough, above all where it was found with X-rays, which hardly see H and put it too near the atom that it is bonded to.", "Measured: volume 10.04 Å³/atom (100 K, diffraction)."], "structure": {"cell": {"a": 7.481, "b": 7.325, "c": 12.967, "beta": 91.51}, "sites": [["Mo", "2e", 0, 0.02, 0.25], ["Mo", "4g", 0.3292, 0.2542, 0.6602], ["C", "2f", 0.5, 0.1356, 0.25], ["C", "4g", 0.1742, 0.3098, 0.8997], ["O", "2f", 0.5, 0.6244, 0.25], ["O", "2f", 0.5, 0.9604, 0.25], ["O", "4g", 0.1274, 0.162, 0.3261], ["O", "4g", 0.1625, 0.0595, 0.6479], ["O", "4g", 0.1682, 0.2279, 0.8124], ["O", "4g", 0.205, 0.4433, 0.6263], ["O", "4g", 0.4473, 0.2077, 0.5526], ["N", "4g", 0.1439, 0.2181, 0.9862], ["N", "4g", 0.2111, 0.4874, 0.905], ["N", "4g", 0.4688, 0.2268, 0.1627], ["H", "4g", 0.1498, 0.0806, 0.9859], ["H", "4g", 0.1555, 0.2826, 0.0549], ["H", "4g", 0.2049, 0.4507, 0.4747], ["H", "4g", 0.1886, 0.4329, 0.3424], ["H", "4g", 0.4868, 0.1642, 0.0941], ["H", "4g", 0.4818, 0.3641, 0.1637]], "relaxed_in": "r²SCAN+rVV10", "before_relaxation": {"source": "a measured one from the Crystallography Open Database", "space_group": "P2/c", "cell": {"a": 7.571, "b": 7.356, "c": 12.99, "beta": 91.61}, "sites": [["Mo", "2e", 0, 0.0192, 0.25], ["Mo", "4g", 0.3295, 0.2504, 0.6611], ["C", "2f", 0.5, 0.1378, 0.25], ["C", "4g", 0.1716, 0.3096, 0.8983], ["O", "2f", 0.5, 0.6281, 0.25], ["O", "2f", 0.5, 0.9627, 0.25], ["O", "4g", 0.1241, 0.1606, 0.3253], ["O", "4g", 0.1641, 0.0569, 0.6474], ["O", "4g", 0.1691, 0.2254, 0.8122], ["O", "4g", 0.2092, 0.4387, 0.6276], ["O", "4g", 0.4457, 0.2045, 0.5535], ["N", "4g", 0.148, 0.2212, 0.9864], ["N", "4g", 0.2046, 0.4867, 0.9022], ["N", "4g", 0.4734, 0.2284, 0.1627], ["H", "4g", 0.1303, 0.103, 0.9859], ["H", "4g", 0.15, 0.2811, 0.0451], ["H", "4g", 0.2061, 0.4561, 0.4617], ["H", "4g", 0.2249, 0.453, 0.3452], ["H", "4g", 0.4556, 0.1689, 0.1045], ["H", "4g", 0.4734, 0.348, 0.1629]]}}, "notes_on_the_results": {"notes": ["DFT reaches this structure both by itself and after a learned potential has taken the relaxation's first steps. No distortion of lower symmetry was looked for, except any that an order of spins or orbitals brings, so the crystal may be unstable against one.", "Through its 6 O, each Mo shares edges with 2 Mo, and corners with 2 C. Through its 1 O and 2 N, each C shares corners with 2 Mo.", "The strongest bonds, judged by their lengths, form chains, and the shortest contact between those is O–H at 1.97 Å. Between atoms other than H it is O–N at 2.83 Å.", "The relaxed crystal is itself among the listed phases, one from the Materials Project, and the Materials Project or the COD lists a sample in its space group.", "No moments survive from a start with parallel spins.", "The band gap is indirect, from the zone-boundary point k = (0, 0.5, 0) to the zone-boundary point k = (0.5, 0.5, 0). The least direct gap lies at a point near k = (0.26, 0.5, −0.13). Here k is in the reciprocal axes of the conventional cell."]}, "run_times": {"relaxation_and_ground_state": ["The learned potential PET-MAD, first guess at the structure, which DFT may not use (72 atoms): 31 s on 4 vCPUs (AMD EPYC).", "r²SCAN+rVV10 single point, 2 runs (72 atoms, 18 k-points, spin-polarised): 18 to 19 s each on 16 vCPUs (AMD EPYC).", "r²SCAN+rVV10 relaxation, 4 runs (72 atoms): from 16 s (8 k-points, 4 steps) to 37 s (18 k-points, 11 steps) on 16 vCPUs (AMD EPYC), summing to 95 s.", "r²SCAN+rVV10 single point with band energies, 3 runs (72 atoms, 18 k-points): from 12 s (bands at 11 k-points) to 26 s (bands at 43 k-points) on 16 vCPUs (AMD EPYC), summing to 59 s.", "Together these used 53 vCPU-minutes."]}}